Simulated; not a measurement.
{"formula": "Fe5NiRh6", "space_group": "Cmmm", "property": "electric field gradients and quadrupole couplings", "method": {"name": "r²SCAN", "program": "our DFT code", "known_error": "In our tests on 74 crystals, none a known magnet or with a U, 83 quadrupole couplings lay typically 10% from the measured ones, but small ones can be far off, and in four salts with nearly degenerate d orbitals Fe's Mössbauer splittings were mostly 1.6 to 3 times too large."}, "notes": ["The gradients are for atoms at rest. Vzz is the tensor's principal value of largest size. A coupling is the size of eQVzz/h, for the isotope's tabulated quadrupole moment Q (Stone, IAEA, INDC(NDS)-0833, 2021). A site's number counts its element's sites in the structure's order.", "The gradient at Ni is less sure than the known error says. In our repeats of gradients over 0.3 × 10²¹ V/m² that passed our other checks, our DFT code's and VASP's sizes differed by over a quarter at 17 of 48 sites of Ni and 12 of 44 of Ir, against 4% of all others.", "The gradients are those of the magnetic state, whose order, uneven filling of the orbitals or slight distortion can give a site a gradient or an asymmetry that the structure's symmetry forbids. Where it makes a site's atoms differ, the largest is given. An NQR line leaves out the hyperfine field of that order, which would split it.", "The remaining notes are on the crystal's structure and ground state.", "r²SCAN can give a metal moments that are too large, or that the real one lacks, and can choose the wrong order."], "caution": "Some of these results are doubtful; see the notes after them.", "structure": {"cell": {"a": 4.21, "b": 12.651, "c": 5.984}, "sites": [["Fe", "2a", 0, 0, 0], ["Fe", "4i", 0, 0.3333, 0], ["Fe", "4j", 0, 0.3379, 0.5], ["Ni", "2d", 0, 0, 0.5], ["Rh", "4l", 0, 0.5, 0.2436], ["Rh", "8n", 0, 0.1688, 0.2498]], "relaxed_in": "r²SCAN", "starting_structure": "a calculated one from the Alexandria database"}, "values": {"sites": {"Fe1": {"Vzz_1e21_V_per_m2": -2.02, "asymmetry": 0.48}, "Fe2": {"Vzz_1e21_V_per_m2": 0.86, "asymmetry": 0.37}, "Fe3": {"Vzz_1e21_V_per_m2": -1.05, "asymmetry": 0.27}, "Ni": {"Vzz_1e21_V_per_m2": 5.95, "asymmetry": 0.4, "Vzz_axis": "along a", "isotope": "61Ni", "quadrupole_coupling_size_MHz": 23.3, "highest_NQR_line_MHz": 12.0}, "Rh1": {"Vzz_1e21_V_per_m2": -0.91, "asymmetry": 0.64}, "Rh2": {"Vzz_1e21_V_per_m2": 0.91, "asymmetry": 0.82}}}, "ground_state": {"method": "r²SCAN", "program": "our DFT code", "energy_above_hull_meV_per_atom": 0, "magnetic_order": "ferromagnetic"}, "notes_on_the_results": {"notes": ["By Löwdin's projections, Ni's d orbitals hold 8.70 electrons, and dxy + dx²−y² − (dxz + dyz)/2 − dz² is +0.19, with z along the axis of Vzz. These counts move charge from anions to cations, so they compare only between sites with like neighbours, and to about 0.03 electron. A positive imbalance makes Vzz more positive, but uneven p orbitals, which aren't counted, often outweigh it.", "At Fe1, Fe2, Fe3, Rh1 and Rh2, a coarser mesh of k-points may change the gradient by up to a quarter, or by 0.04 × 10²¹ V/m² where it is small.", "Where the asymmetry is near 1, Vzz's sign and axis say little.", "The remaining notes are on the crystal's structure and ground state.", "The crystal's relaxation moved far from the starting structure.", "The ground state leaves out spin–orbit coupling, which is strong on Rh, and can change or remove the moments, and with them the order and any gap."]}, "run_times": {"this_property": ["Our DFT code, r²SCAN single point with electric field gradients, 2 runs (12 atoms, spin-polarised): 2.9 min (1,200 k-points) and 18 min (540 k-points) on 16 vCPUs (Intel Xeon).", "Our DFT code, r²SCAN single point (12 atoms, 540 k-points, spin-polarised): 18 min on 16 vCPUs (Intel Xeon).", "Together these used 10 vCPU-hours."]}}